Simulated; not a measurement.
{"formula": "GaAlAsP", "space_group": "R3m", "property": "Raman spectrum", "method": {"name": "harmonic modes at Γ, from force constants, Born charges and Raman tensors by perturbation theory in r²SCAN, with Placzek's formula for a powder's areas at 532 nm and 300 K, off resonance", "program": "The DFT code, with our own scripts for the modes, their symmetries and their areas", "known_error": "In our tests on 40 insulators, half of 110 measured Raman lines were met within 1.4%, and nine in ten within 7%; the line of largest area was the one that is measured strongest in 8 of 10 crystals (whose spectra we took from memory), and no efficiency was set against a measured one."}, "notes": ["Strongest means of largest area. Widths aren't calculated, and a narrow line may stand taller.", "Only a few kinds of bond are examined in naming a mode's motion, so it may also stretch others.", "The remaining notes are on the crystal's structure and ground state.", "The gap in r²SCAN is typically 20 to 30% too narrow, by our tests."], "caution": "Some of these results are doubtful; see the notes after them.", "values": {"lines_allowed_by_symmetry": 6, "strongest_line_cm-1": 247, "strongest_line_percent_of_area": 37, "strongest_line_efficiency_1e-9_per_cm_per_sr": 550, "total_efficiency_1e-9_per_cm_per_sr": 1500, "lines": [{"frequency_cm-1": 80, "symmetry": "E", "area_percent_of_strongest": 20, "kinetic_energy_and_motion": "Ga 38%, As 37%"}, {"frequency_cm-1": 247, "symmetry": "A1", "area_percent_of_strongest": 100, "kinetic_energy_and_motion": "Ga 51%, As 48%"}, {"frequency_cm-1": 284, "symmetry": "A1", "area_percent_of_strongest": 6, "kinetic_energy_and_motion": "P 43%, Al 29%"}, {"frequency_cm-1": 333, "symmetry": "E", "area_percent_of_strongest": 69, "kinetic_energy_and_motion": "P 69%, Ga 27%; stretches Ga–P"}, {"frequency_cm-1": 374, "symmetry": "E", "area_percent_of_strongest": 59, "kinetic_energy_and_motion": "Al 72%, As 24%"}, {"frequency_cm-1": 427, "symmetry": "A1", "area_percent_of_strongest": 17, "kinetic_energy_and_motion": "Al 58%, P 41%; stretches Al–P"}], "optical_modes_by_where_symmetry_allows_them": {"Raman and infrared": "3A1 + 3E"}, "mean_electronic_permittivity": 8.96}, "structure": {"cell": {"a": 3.937, "c": 19.294}, "sites": [["Ga", "3a", 0, 0, 0], ["Al", "3a", 0, 0, 0.4957], ["As", "3a", 0, 0, 0.8729], ["P", "3a", 0, 0, 0.3728]], "relaxed_in": "r²SCAN", "starting_structure": "a calculated one from the Alexandria database"}, "ground_state": {"method": "r²SCAN", "program": "dft", "energy_above_hull_meV_per_atom": 32, "magnetic_order": "none"}, "notes_on_the_results": {"notes": ["The line at 333 cm⁻¹ is 69% as strong as the strongest, so the calculation's error could make them change places.", "In the vibration at 247 cm⁻¹, with the largest move of an atom taken as 0.1 Å, the first-order changes of length include +0.03 Å for Al–P (2.37 Å long), +0.03 Å for Ga–P (2.40 Å long), +0.03 Å for Al–As (2.43 Å long) and −0.19 Å for Ga–As (2.45 Å long).", "With a least direct gap of only 1.69 eV in r²SCAN, the Raman strengths are rough, and in our test a gap of 1.2 eV gave ZnO the wrong strongest line. They grow fast as a gap narrows, so any error in the gap shows in them, and a laser of 2.33 eV that is near the real gap, or above it, gives other strengths, by resonance.", "Polar modes are given at their transverse frequencies, with only the Raman area that is scattered within about 15 cm⁻¹ of those. Their longitudinal and oblique waves scatter at other frequencies, up to 455 cm⁻¹, and are left out of the lines, the total and the shares.", "A separate calculation of its harmonic spectrum, by frozen waves, found no imaginary mode at its own wavevectors."]}, "run_times": {"this_property": ["r²SCAN DFPT Γ-point phonons, permittivity and Born charges with their ground state (4 atoms, 196 k-points, 784-point k-mesh for the density and further k-points of its own for the field's response): 2.4 min on 4 vCPUs (Intel Xeon).", "r²SCAN DFPT Raman tensors and χ⁽²⁾ with their ground state (4 atoms, 6×6×6 k-mesh, 15×15×15 k-mesh for the density and further k-points of its own for the field's response): 2.5 min on 16 vCPUs (AMD EPYC).", "Together these used 50 vCPU-minutes."]}}